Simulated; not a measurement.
{"formula": "Mg6Pd10Cu", "space_group": "P-31m", "property": "relaxed structure and formation energy", "method": {"name": "r²SCAN", "program": "dft", "known_error": "On alloys and other crystals with few anions or none in our tests, it missed measured formation enthalpies by 0.05 eV per atom and volumes by 1.5% on average. Its competing phases and elements may have used any of our builds. Put on one zero, their energies agreed within 0.13 meV per atom in nine of ten, but about one magnetic run in fifty ended in another state."}, "notes": ["A learned potential took the relaxation's first steps, and DFT finished it. No distortion of lower symmetry was looked for, except any that an order of spins or orbitals brings, so the crystal may be unstable against one.", "The hull is built from a list of measured and predicted phases of these elements, in the same method. Most of those were relaxed by a learned potential and then loosely by DFT, which in a few left the potential's cell as it was.", "In our tests the cohesive energies of 22 transition metals missed by 0.4 eV per atom on average, and a compound carries its elements' errors in proportion.", "The states at the Fermi level are averaged over about 0.1 eV.", "A label such as Pd1 counts that element's sites, in the structure's order.", "The formation energy is relative to hcp Mg, fcc Pd (ferromagnetic in r²SCAN, unlike the real metal; the moments lower that metal by about 10 meV per Pd atom) and fcc Cu.", "Our list of phases has no other structure of this formula, so none was compared."], "structure": {"cell": {"a": 7.516, "c": 5.388}, "sites": [["Mg", "6k", 0.3769, 0, 0.2184], ["Pd", "2c", "1/3", "2/3", 0], ["Pd", "2d", "1/3", "2/3", 0.5], ["Pd", "6k", 0.2744, 0, 0.698], ["Cu", "1a", 0, 0, 0]], "relaxed_in": "r²SCAN", "before_relaxation": {"source": "a calculated one from the Alexandria database", "space_group": "P-31m", "cell": {"a": 7.633, "c": 5.414}, "sites": [["Mg", "6k", 0.3754, 0, 0.2193], ["Pd", "2c", "1/3", "2/3", 0], ["Pd", "2d", "1/3", "2/3", 0.5], ["Pd", "6k", 0.2777, 0, 0.701], ["Cu", "1a", 0, 0, 0]]}}, "values": {"formation_energy_eV_per_atom": -0.495, "energy_above_hull_meV_per_atom": 104, "cohesive_energy_eV_per_atom": 3.74, "band_gap_eV": 0.0, "states_at_fermi_level_per_eV_per_atom": 0.3, "unenhanced_sommerfeld_coefficient_mJ_per_K2_per_mol_of_atoms": 0.71, "density_g_per_cm3": 8.02, "volume_Å3_per_atom": 15.51, "magnetic_order": "none", "dimensions_of_bonding": 3, "is_polar": false, "nearest_neighbours_Å": {"Mg–Pd": 2.58, "Pd–Cu": 2.63, "Pd–Pd": 2.69}, "neighbours": {"Mg": "9 Pd at 2.58 to 2.91 Å, 1 Mg at 2.99 Å and 1 Cu at 3.07 Å", "Pd1": "6 Mg at 2.64 Å and 2 Pd at 2.69 Å", "Pd2": "8 Pd (2 at 2.69 and 6 at 2.95 Å) and 6 Mg at 2.80 Å", "Pd3": "5 Mg at 2.58 to 2.91 Å, 1 Cu at 2.63 Å and 4 Pd (2 at 2.95 and 2 at 2.97 Å)", "Cu": "6 Pd at 2.63 Å and 6 Mg at 3.07 Å"}, "lowest_mixture_of_other_formulas": [{"formula": "Mg3Pd5", "space_group": "Pbam", "share_of_atoms": 0.471, "formation_energy_eV_per_atom": -0.628, "structure_is_from": "the Materials Project"}, {"formula": "Mg2Pd3", "space_group": "C2/m", "share_of_atoms": 0.294, "formation_energy_eV_per_atom": -0.652, "structure_is_by_analogy": true}, {"formula": "MgPd2Cu", "space_group": "Fm-3m", "share_of_atoms": 0.235, "formation_energy_eV_per_atom": -0.477, "structure_is_by_analogy": true}], "energy_above_that_mixture_meV_per_atom": 104}, "notes_on_the_results": {"notes": ["No lower state came from starting with parallel spins."]}, "run_times": {"relaxation_and_ground_state": ["The learned potential PET-MAD, first guess at the structure, which DFT may not use (17 atoms): 15 s on 4 vCPUs (AMD EPYC).", "r²SCAN single point, 2 runs (17 atoms): 20 s (175 k-points, light settings) and 33 s (45 k-points, spin-polarised) on 4 vCPUs (Intel Xeon).", "r²SCAN single point, 3 runs (17 atoms): from 10 s (175 k-points, spin-polarised, light settings) to 17 s (441 k-points) on 16 vCPUs (Intel Xeon), summing to 39 s.", "r²SCAN relaxation, 2 runs (17 atoms): 13 s (175 k-points, 5 steps) and 36 s (441 k-points, 4 steps) on 16 vCPUs (Intel Xeon).", "r²SCAN single point with band energies (17 atoms, 162 k-points, bands at 120 k-points): 21 s on 16 vCPUs (Intel Xeon).", "Together these used 34 vCPU-minutes."]}}